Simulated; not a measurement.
{"formula": "Ni3Tl2S2", "space_group": "R-3m", "property": "relaxed structure and formation energy", "method": {"name": "r²SCAN", "program": "dft", "known_error": "On magnetic metals in our tests, it missed measured formation enthalpies by 0.08 eV per atom and volumes by 2% on average. Its competing phases and elements may have used any of our builds. Put on one zero, their energies agreed within 0.13 meV per atom in nine of ten, but about one magnetic run in fifty ended in another state."}, "notes": ["A learned potential took the relaxation's first steps, and DFT finished it. No distortion of lower symmetry was looked for, except any that an order of spins or orbitals brings, so the crystal may be unstable against one.", "The values with spin–orbit coupling rest on a further run, with no atom moved and the spins started along c. All the others leave it out.", "The hull is built from a list of measured and predicted phases of these elements, in the same method. Most of those were relaxed by a learned potential and then loosely by DFT, which in a few left the potential's cell as it was.", "In our tests the cohesive energies of 22 transition metals missed by 0.4 eV per atom on average, and a compound carries its elements' errors in proportion.", "Without spin–orbit coupling, which lowers free atoms of Tl, Pb, Bi and Po, the cohesive energy is too high.", "The states at the Fermi level are averaged over about 0.1 eV.", "A label such as Tl1 counts that element's sites, in the structure's order.", "Our list of phases has no other structure of this formula, so none was compared."], "caution": "Some of these results are doubtful; see the notes after them.", "structure": {"cell": {"a": 5.487, "c": 13.879}, "sites": [["Ni", "9d", 0.5, 0, 0.5], ["Tl", "3a", 0, 0, 0], ["Tl", "3b", 0, 0, 0.5], ["S", "6c", 0, 0, 0.2719]], "relaxed_in": "r²SCAN", "before_relaxation": {"source": "a calculated one from the Materials Project", "space_group": "R-3m", "cell": {"a": 5.496, "c": 13.831}, "sites": [["Ni", "9d", 0.5, 0, 0.5], ["Tl", "3a", 0, 0, 0], ["Tl", "3b", 0, 0, 0.5], ["S", "6c", 0, 0, 0.272]]}}, "values": {"formation_energy_eV_per_atom": -0.341, "energy_above_hull_meV_per_atom": 0, "cohesive_energy_eV_per_atom": 3.77, "band_gap_eV": 0.0, "states_at_fermi_level_per_eV_per_atom": 0.55, "unenhanced_sommerfeld_coefficient_mJ_per_K2_per_mol_of_atoms": 1.29, "density_g_per_cm3": 8.93, "volume_Å3_per_atom": 17.23, "magnetic_order": "ferromagnetic", "kind_of_order_is_decided_in_this_method": false, "net_moment_μB_per_formula_unit": 0.39, "formation_energy_with_spin_orbit_eV_per_atom": -0.337, "band_gap_with_spin_orbit_eV": 0.0, "states_at_fermi_level_with_spin_orbit_per_eV_per_atom": 0.5, "dimensions_of_bonding": 3, "is_polar": false, "nearest_neighbours_Å": {"Ni–S": 2.15, "Ni–Tl": 2.74}, "neighbours": {"Ni": "2 S at 2.15 Å (180° apart), 4 Ni at 2.74 Å and 4 Tl (2 at 2.74 and 2 at 2.80 Å)", "Tl1": "6 Ni at 2.80 Å and 6 S at 3.28 Å [2 more S at 3.77 Å]", "Tl2": "6 Ni at 2.74 Å and 2 S at 3.17 Å [6 more S at 3.49 Å]", "S": "3 Ni at 2.15 Å and 4 Tl (1 at 3.17 and 3 at 3.28 Å)"}, "shortest_distances_of_other_pairs_Å": {"Tl–Tl": 3.92}, "lowest_mixture_of_other_formulas": [{"formula": "Tl2S", "space_group": "P3", "share_of_atoms": 0.429, "formation_energy_eV_per_atom": -0.436, "structure_is_from": "the Materials Project"}, {"formula": "Ni3S2", "space_group": "R32", "share_of_atoms": 0.357, "formation_energy_eV_per_atom": -0.432, "structure_is_from": "the Materials Project"}, {"formula": "Ni", "share_of_atoms": 0.214}], "energy_above_that_mixture_meV_per_atom": 0}, "notes_on_the_results": {"notes": ["Through its 6 S, Tl1 shares edges with 6 Tl, and corners with 6 Tl (Tl–S–Tl 75°). Through its 2 S, Tl2 shares corners with 6 Tl (Tl–S–Tl 75°). That count leaves out Ni.", "The formation energy is relative to ferromagnetic fcc Ni, hcp Tl and orthorhombic S₈.", "The relaxed crystal is itself among the listed phases, one from the Materials Project, and the Materials Project or the COD lists a sample in its space group.", "The magnetic order is undecided, since the lowest states are too close to rank with confidence. DFT often gives a metal weak moments that the real one lacks, so this one's may not be real."]}, "run_times": {"relaxation_and_ground_state": ["r²SCAN single point, 11 runs (7 atoms): from 7 s (7×7×7 k-mesh, light settings) to 43 s (9×9×9 k-mesh, spin-polarised) on 4 vCPUs (AMD EPYC), summing to 3.2 min.", "r²SCAN single point, 4 runs (14 atoms, spin-polarised, light settings): from 7 s (196 k-points) to 21 s (216 k-points) on 16 vCPUs (AMD EPYC), summing to 55 s.", "r²SCAN relaxation (7 atoms, 7×7×7 k-mesh, 4 steps): 16 s on 4 vCPUs (AMD EPYC).", "r²SCAN single point with band energies (7 atoms, 9×9×9 k-mesh, bands at 189 k-points, spin-polarised): 17 s on 16 vCPUs (AMD EPYC).", "r²SCAN single point with density of states (7 atoms, 196 k-points, 1,568-point k-mesh for the density of states, spin-polarised): 11 s on 16 vCPUs (AMD EPYC).", "r²SCAN+SOC single point with density of states (7 atoms, 196 k-points, 1,568-point k-mesh for the density of states): 83 s on 16 vCPUs (AMD EPYC).", "Together these used 58 vCPU-minutes."]}}